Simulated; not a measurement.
{"formula": "SrNbO3", "space_group": "Pnma", "property": "orbital make-up of the electronic states", "method": {"name": "r²SCAN, with Löwdin's projections of the states", "program": "our DFT code", "known_error": "In our tests on 61 crystals, our DFT code and VASP agreed within 0.05 eV on a centre and 1 point on a share nine times in ten, but another choice of orbitals often changes a share by 10 to 60% of itself, and typically moves a centre by 0.1 eV, or by 0.3 for an early metal's d and 0.7 for a metal's p."}, "notes": ["Our DFT code projects the states on free atoms' orbitals, made orthogonal by Löwdin's method, and our own script averages over energy, so counts and shares are approximate.", "A shell's centre is the mean energy of the middle 80% of its filled states, over all its element's atoms, and its marks are the means around their 10% and 90% points. Its count includes its share of the bonds, so a formally empty shell has one too.", "What a shell has below the lowest energy that is counted, as in the 2s bands of N, O and F, is left out, so its count can be short.", "Energies are from the Fermi level, and states are counted down to −12 eV. A shell may have gaps between its marks, so its centre is a mean and needn't be a level. Weight in a distant band can pull a mark far out, and the centre too.", "Densities of states are of both spins, and are converged to about 5%, except beside narrow peaks and in dips. Those at the Fermi level are averaged over about 0.1 eV, so beside a steep edge they take in its tail.", "The rest of the states lies in shells that aren't named, such as most elements' outer s, or in no orbital, as between the atoms. Most metals' empty p shells aren't projected on, so their neighbours' counts and shares take in part of that weight.", "The empty d shell of Sr is projected on for the shares, and not for the counts.", "The d shell of Sr is wide enough to take in part of the neighbours' states, so its weight at the Fermi level can be too high."], "values": {"filled_shells": {"Nb 4d": {"electrons_per_atom": 3.0, "centre_eV": -5.52, "lower_mark_eV": -8.3, "upper_mark_eV": -0.3}, "O 2p": {"electrons_per_atom": 5.0, "centre_eV": -6.12, "lower_mark_eV": -8.0, "upper_mark_eV": -4.7}}, "states_at_the_fermi_level_per_eV_per_atom": 0.26, "mean_states_per_eV_per_atom_in_ranges_from_the_fermi_level": {"−1.5 to 0 eV": 0.13, "−0.3 to 0 eV": 0.24, "0 to 0.3 eV": 0.28, "0 to 1.5 eV": 0.47}, "shares_at_the_fermi_level_percent": {"Nb 4d": 81, "O 2p": 14, "Sr 4d": 4, "the rest": 2}, "states_at_the_fermi_level_per_eV_per_atom_of_its_element": {"Sr 4d": 0.046, "Nb 4d": 1.05, "O 2p": 0.058}}, "structure": {"cell": {"a": 5.694, "b": 8.063, "c": 5.699}, "sites": [["Sr", "4c", 0.0125, 0.25, 0.5008], ["Nb", "4a", 0, 0, 0], ["O", "4c", 0.4965, 0.25, 0.4665], ["O", "8d", 0.2257, 0.5171, 0.2744]], "relaxed_in": "r²SCAN", "starting_structure": "a measured one from the Crystallography Open Database"}, "ground_state": {"method": "r²SCAN", "program": "our DFT code", "energy_above_hull_meV_per_atom": 0, "magnetic_order": "none"}, "notes_on_the_results": {"notes": ["Within 1.5 eV of the Fermi level the density of states, per eV and atom and averaged over about 0.1 eV, is highest (0.74) at +1.35 eV. Unaveraged, it is under 0.002, as in a gap or a very light band, from about −4.17 to −1.17 eV."]}, "run_times": {"this_property": ["Our DFT code, r²SCAN single point with density of states, 2 runs (20 atoms, 180 k-points, 1,152-point k-mesh for the density of states): 56 to 83 s each on 16 vCPUs (Intel Xeon).", "Of these, the runs added for the analysis of the shells used 15 vCPU-minutes.", "Of these, the runs added for the analysis of the Fermi level used 22 vCPU-minutes."]}}